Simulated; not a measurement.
{"formula": "MgSi2B12", "space_group": "Pnma", "property": "point defect", "of": {"defect": "In on Si's site", "site": ["Si", "4c", 0.0817, 0.25, 0.8679]}, "method": {"name": "r²SCAN supercell at one k-point, searched from several starting structures in PBEsol, corrected for its size, and set against HSE06's band edges", "program": "VASP 6.6.1, with our DFT code for the band edges and the permittivity, and pydefect 0.10.1 for the correction", "known_error": "Twenty-four acceptors' levels were 0.26 eV from measured ones on average, and mostly too deep; formation energies were 0.5 eV off for Schottky and Frenkel pairs, nearly all in halides, and a like calculation of neutral oxygen vacancies was 0.8 eV off."}, "notes": ["The remaining notes are on the crystal's structure and ground state.", "The gap in r²SCAN is typically 20 to 30% too narrow, by our tests."], "caution": "Some of these results are doubtful; see the notes after them.", "structure": {"cell": {"a": 11.003, "b": 6.113, "c": 8.377}, "sites": [["Mg", "4c", 0.0709, 0.25, 0.1589], ["Si", "4c", 0.0817, 0.25, 0.8679], ["Si", "4c", 0.4155, 0.25, 0.1012], ["B", "4c", 0.1007, 0.25, 0.4454], ["B", "4c", 0.1534, 0.25, 0.6487], ["B", "4c", 0.3526, 0.25, 0.3454], ["B", "4c", 0.403, 0.25, 0.5569], ["B", "8d", 0.1693, 0.5148, 0.9668], ["B", "8d", 0.1728, 0.017, 0.5301], ["B", "8d", 0.2082, 0.5919, 0.1662], ["B", "8d", 0.213, 0.091, 0.3335]], "relaxed_in": "r²SCAN", "starting_structure": "a measured one from the Crystallography Open Database"}, "values": {"host_band_gap_eV": 2.64, "stable_charges": [0, -1], "further_charges_may_be_stable": true, "transition_levels": [{"charges": "0/-1", "above_valence_band_eV": 1.49, "below_conduction_band_eV": 1.15}], "formation_energy_with_fermi_level_at_valence_band_top_eV": {"0": 3.1, "-1": 4.59}, "formation_energy_with_fermi_level_in_mid_gap_eV": 3.1, "growth_for_these_energies": {"favours_the_defect": "most", "chemical_potentials_from_elements_at_0_K_eV": {"In": 0.0, "Si": -0.33}, "in_equilibrium_with": ["elemental In", "solid MgB₇ from the Materials Project", "solid Mg₂B₂₅ (structure by analogy)"]}, "unpaired_electrons": {"0": 1, "-1": 0}, "capture_of_a_carrier": {"charge_before": -1, "captures": "hole", "zero_phonon_line_eV": 1.49, "relaxation_energy_eV": 0.28, "mean_phonon_energy_meV": 69, "huang_rhys_factor": 4.1, "classical_barrier_to_nonradiative_capture_eV": 1.29, "emission_peak_if_radiative_eV": 1.2, "emission_width_at_300_K_eV": 0.35}}, "ground_state": {"method": "r²SCAN", "program": "our DFT code", "energy_above_hull_meV_per_atom": 0, "magnetic_order": "none"}, "notes_on_the_results": {"notes": ["Charges from +3 to −1 were calculated, in a supercell of 120 atoms whose images lie 10.4 Å apart. There, at one mean-value k-point, away from Γ, VASP relaxed 16 defect structures with PBEsol, and then, with r²SCAN, the best at each charge that the defect held. A relaxation stops, often at its first step in the second functional, once it is predicted to gain under 4 meV more in the first or 8 meV in the second, and that gain is counted. One that runs out of steps may have up to 50 meV left. The size correction (after Kumagai and Oba) uses a static permittivity of 9.2 to 11.9 by axis. Of two sites it is on the one that is lowest at a charge of −1, by 0.12 eV in PBEsol. Its other charges were started only there, and on another site its levels may differ.", "Aligned by the mean electrostatic potential, HSE06's valence-band top lies 0.44 eV below r²SCAN's, and its conduction-band bottom 0.08 eV above r²SCAN's, whose gap is 2.11 eV with the supercell's settings. Unless it is said below, a deep level stays put while those edges move, so its depth changes by that edge's shift.", "It isn't clear whether one of its orbitals shifts with a band edge from r²SCAN to HSE06, which leaves its donor level (between 1.77 and 2.36 eV below the conduction-band bottom) unsettled.", "At a charge of −1, it has 4 B at 2.07 to 2.27 Å, where Si had 4 B at 2.00 to 2.06 Å. At a charge of 0, with one unpaired electron and 61% of the atoms' spin on two B and one In, it has 4 B at 2.06 to 2.34 Å, where Si had 4 B at 2.00 to 2.06 Å, and lies 0.3 Å off the site. At a charge of +1, it has 4 B at 2.07 to 2.42 Å, where Si had 4 B at 2.00 to 2.06 Å, and lies 0.4 Å off the site.", "At a charge of −1 the defect can capture a hole from the valence-band top, which frees 1.49 eV. The atoms then move, by 1.6 amu^½ Å in mass-weighted distance, and give 0.28 eV to phonons, so the emission peaks at 1.20 eV. Of that relaxation, 0.05 eV is the correction for the cell's size, mostly for the ions' polarisation beyond it. The motion and its forces are only those within the cell. By the forces that set off that motion, the phonons' mean energy is 69 meV, and so the Huang–Rhys factor is 4.1. That makes the band 0.33 eV wide at half its height in the cold, and 0.35 eV at 300 K. The two states' parabolas cross 1.3 eV up, which is the classical barrier to capture without light. Any error in HSE06's gap passes into these energies. Stiff modes rule the phonons' mean energy, so the Huang–Rhys factor is a lower bound. In our tests in GaN, this method's emission peaks were 0.15 to 0.9 eV too low.", "The energy at a charge of +1 turns on whether one of its orbitals shifts with a band edge from r²SCAN to HSE06, so neither that nor its levels are settled. Whether a charge more positive than 0 is stable isn't known, since that turns on an energy that this method can't give.", "These numbers aren't settled, and are only for information. With the Fermi level at the valence-band top, the formation energy came out at 4.28 eV at a charge of +3, 2.54 eV at +2 and 2.24 eV at +1. Counted from the valence-band top, the runs put the level (+1/0) at 0.86 eV.", "Only the nearest neighbours are listed, so longer bonds may be left out. HSE06 often makes so wide a gap too narrow, by a few tenths of an eV or, in the widest, by over 2 eV, so levels may lie further from one edge or both than is given, and one just inside the true gap may be missed. The edges' error also passes into the formation energies of charged states, and of those with a shallow or localised carrier."]}, "run_times": {"this_property": ["Our DFT code, r²SCAN single point (60 atoms, 16 k-points): 11 s on 4 vCPUs (AMD EPYC).", "Our DFT code, HSE06 single point with band energies (60 atoms, 16 k-points, bands at 4 k-points): 3.1 min on 32 vCPUs (AMD EPYC).", "Our DFT code, r²SCAN single point with band energies (60 atoms, 54 k-points, bands at 4 k-points): 25 s on 16 vCPUs (Intel Xeon).", "Our DFT code, r²SCAN DFPT Γ-point phonons, permittivity and Born charges with their ground state (60 atoms, 36 k-points, further k-points of its own for the field's response): 2.7 min on 16 vCPUs (Intel Xeon).", "pydefect, finite-size charge corrections, 18 runs: 2 to 5 s each on 4 vCPUs, summing to 57 s.", "Its runs, timed or not, include those on the perfect crystal, and any on an element, but not those behind its hull of competing phases."]}}